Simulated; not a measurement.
{"formula": "IrPtSi2", "space_group": "Pmc2_1", "property": "electric field gradients and quadrupole couplings", "method": {"name": "r²SCAN", "program": "dft", "known_error": "These runs use's own PAW data, which differ from the ground state's."}, "notes": ["The gradients are for atoms at rest. Vzz is the tensor's principal value of largest size. A coupling is the size of eQVzz/h, for the isotope's tabulated quadrupole moment Q (Stone, IAEA, INDC(NDS)-0833, 2021). A site's number counts its element's sites in the structure's order.", "Spin–orbit coupling is left out, which can move the gradients at and beside Ir and Pt. In our tests it moved some heavy elements' by next to nothing, and Bi's in Bi₂Se₃ by over half.", "We haven't compared a gradient at Pt with measurement, so the known error doesn't cover it."], "caution": "Some of these results are doubtful; see the notes after them.", "values": {"sites": {"Ir": {"Vzz_1e21_V_per_m2": 14.9, "asymmetry": 0.27, "Vzz_axis": "along a", "isotope": "191Ir", "quadrupole_coupling_size_MHz": 293, "highest_NQR_line_MHz": 148}, "Pt": {"Vzz_1e21_V_per_m2": 13.3, "asymmetry": 0.76}, "Si1": {"Vzz_1e21_V_per_m2": -3.68, "asymmetry": 0.13}, "Si2": {"Vzz_1e21_V_per_m2": 4.21, "asymmetry": 0.44}}}, "structure": {"cell": {"a": 3.545, "b": 6.048, "c": 5.46}, "sites": [["Ir", "2a", 0, 0.0491, 0], ["Pt", "2b", 0.5, 0.4491, 0.011], ["Si", "2a", 0, 0.32, 0.6787], ["Si", "2b", 0.5, 0.1606, 0.321]], "relaxed_in": "r²SCAN", "starting_structure": "a calculated one from the Open Quantum Materials Database"}, "ground_state": {"method": "r²SCAN", "program": "dft", "energy_above_hull_meV_per_atom": 0, "magnetic_order": "none"}, "notes_on_the_results": {"notes": ["By Löwdin's projections in the DFT code, Ir's d orbitals hold 8.12 electrons, and dxy + dx²−y² − (dxz + dyz)/2 − dz² is −0.12, with z along the axis of Vzz. These counts move charge from anions to cations, so they compare only between sites with like neighbours, and to about 0.03 electron. A positive imbalance makes Vzz more positive, but uneven p orbitals, which aren't counted, often outweigh it.", "The gradient at Pt is what is left of large parts that cancel.", "The gradient at Ir is less sure than the known error says.", "At Pt, Si1 and Si2, a coarser mesh of k-points may change the gradient by up to a quarter, or by 0.04 × 10²¹ V/m² where it is small."]}, "run_times": {"this_property": ["r²SCAN single point with electric field gradients (8 atoms, 3,300 k-points): 80 s on 4 vCPUs (Intel Xeon).", "r²SCAN single point with electric field gradients on a coarser k-mesh as a check (8 atoms, 1,584 k-points): 50 s on 4 vCPUs (Intel Xeon).", "r²SCAN single point (8 atoms, 756 k-points): 37 s on 4 vCPUs (AMD EPYC).", "Together these used 11 vCPU-minutes."]}}